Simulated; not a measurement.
{"formula": "ScZr2Ni2", "space_group": "C2/m", "property": "relaxed structure and formation energy", "method": {"name": "r²SCAN", "program": "dft", "known_error": "On alloys and other crystals with few anions or none in our tests, it missed measured formation enthalpies by 0.05 eV per atom and volumes by 1.5% on average. Its competing phases and elements may have used any of our builds. Put on one zero, their energies agreed within 0.13 meV per atom in nine of ten, but about one magnetic run in fifty ended in another state."}, "notes": ["A learned potential took the relaxation's first steps, and DFT finished it. No distortion of lower symmetry was looked for, except any that an order of spins or orbitals brings, so the crystal may be unstable against one.", "The hull is built from a list of measured and predicted phases of these elements, in the same method. Most of those were relaxed by a learned potential and then loosely by DFT, which in a few left the potential's cell as it was.", "In our tests the cohesive energies of 22 transition metals missed by 0.4 eV per atom on average, and a compound carries its elements' errors in proportion.", "The states at the Fermi level are averaged over about 0.1 eV.", "A label such as Zr1 counts that element's sites, in the structure's order.", "The formation energy is relative to hcp Sc (ferromagnetic in r²SCAN, unlike the real metal; the moments lower that metal by about 40 meV per Sc atom), ω-Zr (lower in r²SCAN than its usual form) and ferromagnetic fcc Ni."], "structure": {"cell": {"a": 12.834, "b": 3.275, "c": 9.042, "beta": 108.37}, "sites": [["Sc", "4i", 0.0951, 0, 0.1633], ["Zr", "4i", 0.3498, 0, 0.12], ["Zr", "4i", 0.3674, 0, 0.5041], ["Ni", "4i", 0.0319, 0, 0.6504], ["Ni", "4i", 0.2436, 0, 0.7229]], "relaxed_in": "r²SCAN", "before_relaxation": {"source": "a calculated one, made by putting other elements into a structure from the Materials Project or the Crystallography Open Database and relaxing it with the learned potential PET-OMat", "space_group": "C2/m", "cell": {"a": 12.849, "b": 3.294, "c": 8.947, "beta": 106.93}, "sites": [["Sc", "4i", 0.0926, 0, 0.1625], ["Zr", "4i", 0.3474, 0, 0.1158], ["Zr", "4i", 0.3668, 0, 0.5045], ["Ni", "4i", 0.0356, 0, 0.6511], ["Ni", "4i", 0.2452, 0, 0.7247]]}}, "values": {"formation_energy_eV_per_atom": -0.359, "energy_above_hull_meV_per_atom": 38, "cohesive_energy_eV_per_atom": 5.3, "band_gap_eV": 0.0, "states_at_fermi_level_per_eV_per_atom": 0.7, "unenhanced_sommerfeld_coefficient_mJ_per_K2_per_mol_of_atoms": 1.65, "density_g_per_cm3": 6.35, "volume_Å3_per_atom": 18.03, "magnetic_order": "none", "dimensions_of_bonding": 3, "is_polar": false, "nearest_neighbours_Å": {"Ni–Ni": 2.58, "Sc–Ni": 2.59, "Zr–Ni": 2.66}, "neighbours": {"Sc": "3 Ni (2 at 2.59 and 1 at 2.69 Å), 3 Sc (1 at 3.18 and 2 at 3.27 Å) and 7 Zr at 3.30 to 3.46 Å", "Zr1": "5 Ni (2 at 2.68, 2 at 2.70 and 1 at 3.42 Å), 5 Zr (2 at 3.23, 2 at 3.27 and 1 at 3.41 Å) and 5 Sc (2 at 3.30, 1 at 3.41 and 2 at 3.46 Å)", "Zr2": "7 Ni at 2.66 to 2.90 Å, 6 Zr (2 at 3.27, 3 at 3.41 and 1 at 3.43 Å) and 2 Sc at 3.32 Å", "Ni1": "2 Ni at 2.58 and 2.59 Å, 6 Zr (2 at 2.67, 2 at 2.70 and 2 at 2.73 Å) and 1 Sc at 2.69 Å", "Ni2": "2 Sc at 2.59 Å, 1 Ni at 2.59 Å and 6 Zr (5 at 2.66 to 2.90 and 1 at 3.42 Å) [2 more Ni at 3.27 Å]"}, "lowest_mixture_of_other_formulas": [{"formula": "ScZrNi", "space_group": "Pnma", "share_of_atoms": 0.6, "formation_energy_eV_per_atom": -0.357, "structure_is_by_analogy": true}, {"formula": "ZrNi", "space_group": "Cmcm", "share_of_atoms": 0.4, "formation_energy_eV_per_atom": -0.456, "structure_is_from": "the Materials Project"}], "energy_above_that_mixture_meV_per_atom": 38}, "notes_on_the_results": {"notes": ["Another structure of this formula, one from Alexandria in space group P4/mbm, lies 18 meV per atom above the crystal.", "No lower state came from starting with parallel or opposed spins."]}, "run_times": {"relaxation_and_ground_state": ["The learned potential PET-OMat, first guess at the structure, which DFT may not use (10 atoms): 13 s on 4 vCPUs (AMD EPYC).", "r²SCAN single point, 4 runs (10 atoms): from 16 s (225 k-points, light settings) to 19 s (216 k-points, light settings) on 4 vCPUs (AMD EPYC), summing to 73 s.", "r²SCAN single point, 9 runs: from 11 s (10 atoms, 225 k-points, spin-polarised, light settings) to 35 s (20 atoms, 120 k-points, spin-polarised, light settings) on 16 vCPUs, summing to 3.4 min.", "r²SCAN relaxation (10 atoms, 240 k-points, 7 steps): 17 s on 16 vCPUs (AMD EPYC).", "r²SCAN single point with band energies (10 atoms, 288 k-points, bands at 314 k-points): 17 s on 16 vCPUs (AMD EPYC).", "Together these used 68 vCPU-minutes."]}}